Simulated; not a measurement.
{"step": "CCHCH2CH(O)CHC* + O* → CCHCH(O)CH2CC* + OH*", "face": "W(110)", "about": "Part of a network of reactions for the thermal atomic layer deposition of W on itself. The slab was cut from the crystal at rev-vdW-DF2's lattice (a = 3.172 Å), and is 6.7 Å thick, with its lowest 50% of atoms held. In rev-vdW-DF2's tests of this slab with Cl, CO and an adatom, a finer k-mesh than the energies' moved an energy of adsorption by up to 0.04 eV (2.1%), a wider cell (where the site was the same) by 0.010 eV (0.5%), and more held layers by 0.02 eV (0.8%), where the percentages are of those energies' mean size.", "method": "Plane-wave PAW DFT in our DFT code. rev-vdW-DF2 made the structures and vibrations, from starts that learned potentials proposed, and r²SCAN+rVV10, optB88-vdW and RPBE are single points on those structures. optB88-vdW is close kin to rev-vdW-DF2, so their agreement shows little, and RPBE has no dispersion, so it binds large fragments too weakly. A star marks what is adsorbed. Each fragment is alone in its cell on a clean face, where a film that grows is crowded and rough. Energies are electronic, with no zero-point energy unless they say so. The slab is W64, with its lowest 32 atoms held, in a cell of 1.14 nm² by 25 Å, with a dipole correction. Its k-mesh is 3×3 for structures and 3×3 for energies, which are extrapolated from a Gaussian smearing of 0.2 eV. Each energy had a search for lower electronic states. rev-vdW-DF2's also tested for a magnet, and the other methods have spin only where it found one. Wavenumbers are with the slab held still, so by the reduced mass the stretch of a bond to one of its atoms is too low, by up to about half where that atom is much the lighter. Reactants and products are each at their lowest found, and apart, from runs that aren't among those timed here. Atoms count as bonded within 1.22 times the sum of their covalent radii plus 0.1 Å, and hollows of different stacking aren't told apart.", "search": "The learned potential PET-MAD began 18 scans and 40 guesses with the bonds half made, and refined the lowest, which it also tried at 24 other places. Another learned potential climbed from 32 copies of the lowest tops. DFT tried 4 of the lowest paths, and a lower one may exist. Moves between sites and conformers are taken to be faster than the step. One calculator jumped between all these structures, which is the likely cause of any warning on its trajectory's energy.", "known_errors": ["Against 15 barriers of small molecules on Ru, Rh, Ir and NiAl, derived from measurements (three are those of functionals that match molecular beams, one of them RPBE), the mean absolute error was 0.41 eV (46% of the mean size) in rev-vdW-DF2, 0.50 (55%) in r²SCAN+rVV10, 0.35 (39%) in optB88-vdW and 0.16 (18%) in RPBE. On average rev-vdW-DF2 put the 7 from the gas 0.56 eV (77%) too low, the 5 splittings on the surface 0.29 eV (31%) too low and the 3 recombinations 0.28 eV (22%) too high. In rev-vdW-DF2, 29 differences between them of over 0.2 eV (0.87 on average) were 58% off, and 86% had the right sign. So rev-vdW-DF2 missed our pass mark (0.2 eV and 25%, with differences under 50% off and 85% right in sign). RPBE met it. Trends between faces are barely tested. No measured case had a halogen, a precursor or a large ligand, or was on Mo or a silicide.", "A random 162 steps were searched again on PET-MAD alone, about three times as hard and from another seed. In rev-vdW-DF2 its top was over 0.1 eV lower (about 14% of a typical barrier) in 24, and that much higher in 11. Only 10 of the lower ones were converged saddles that lead to the products, and those were at most 0.5 eV lower.", "As a test of the program alone, VASP made r²SCAN+rVV10 single points on the same structures for 1099 steps of smaller fragments without spin. Its barriers differed from our DFT code's by a mean 0.004 eV (0.6% of their mean size), and by at most 0.03."], "outcome": "The top is a saddle that was converged on DFT's forces, with a negative curvature along its mode. DFT relaxations from its two sides gave the structures before and after it. Those could stop at 0.05 eV/Å, so either may be a shelf and no true minimum.", "top_above_the_reactants_eV": {"rev-vdW-DF2": 1.57, "r²SCAN+rVV10": 1.6, "optB88-vdW": 1.66, "RPBE": 1.68, "range": "0.11 eV, 7% of their mean size (0.09 eV without RPBE)"}, "reaction_energy_eV": {"rev-vdW-DF2": 0.3, "r²SCAN+rVV10": 0.22, "optB88-vdW": 0.4, "RPBE": 0.42, "range": "0.20 eV, 60% of their mean size (0.18 eV without RPBE)", "signs": "agree"}, "rates": {"about": "By transition-state theory, at kT/h over the highest in free energy of the top and the two sides, with no tunnelling, diffusion or count of equivalent paths. Where two fragments meet, a constant is per site, and is to be multiplied by both coverages. The adsorbate's atoms vibrate harmonically on a rigid slab, with imaginary modes and those under 50 cm⁻¹ raised to that, which understates the entropy of what is loosely bound.", "°C": [200, 300, 400], "forward": {"rev-vdW-DF2_zero_point_change_to_the_top_eV": -0.12, "rev-vdW-DF2_prefactor_over_the_top_at_300_°C_per_s": "4.1e+12", "log10_rate_constant_per_s": {"rev-vdW-DF2": [-2.8, -0.1, 1.8], "r²SCAN+rVV10": [-3.2, -0.4, 1.6], "optB88-vdW": [-3.8, -0.9, 1.1], "RPBE": [-4.1, -1.1, 1.0], "range": [1.3, 1.0, 0.8], "range_without_RPBE": [1.0, 0.8, 0.7]}}, "backward": {"rev-vdW-DF2_zero_point_change_to_the_top_eV": -0.11, "rev-vdW-DF2_prefactor_over_the_top_at_300_°C_per_s": "6.8e+12", "log10_rate_constant_per_s": {"rev-vdW-DF2": [0.5, 2.7, 4.2], "r²SCAN+rVV10": [-0.7, 1.7, 3.4], "optB88-vdW": [0.6, 2.8, 4.3], "RPBE": [0.6, 2.7, 4.2], "range": [1.3, 1.1, 0.9], "range_without_RPBE": [1.3, 1.1, 0.9]}}}, "in_rev-vdW-DF2": {"apart": {"CCHCH2CH(O)CHC*": "C to 3 W (×2); C to 1 W (×2); O to 2 W", "O*": "O to 3 W", "CCHCH(O)CH2CC*": "C to 3 W (×3); O to 2 W; C to 1 W", "OH*": "O to 3 W"}, "along_the_path": {"before": {"eV_against_the_top_on_the_structures_mesh": -1.25, "parting_C2–H3_Å": 1.1, "forming_H3–O13_Å": 2.28, "bonded": "C to 3 W (×2); C to 1 W (×2); O to 2 W; O to 3 W"}, "top": {"eV_against_the_top_on_the_structures_mesh": 0.0, "parting_C2–H3_Å": 1.5, "forming_H3–O13_Å": 1.22, "bonded": "C to 3 W (×2); C to 2 W; H to 1 W; O to 2 W; C to 1 W; O to 3 W"}, "after": {"eV_against_the_top_on_the_structures_mesh": -0.48, "parting_C2–H3_Å": 2.75, "forming_H3–O13_Å": 0.98, "bonded": "C to 3 W (×2); C to 2 W; O to 2 W; C to 1 W; O to 3 W"}}, "at_the_top": {"bonds_to_the_slab_Å": {"C1–W(s)": [1.97, 2.27, 2.43], "C2–W(s)": [2.23, 2.52], "H3–W(s)": [2.07], "O9–W(s)": [2.1, 2.14], "C10–W(s)": [2.35], "C12–W(s)": [2.06, 2.16, 2.26], "O13–W(s)": [2.13, 2.16, 2.2]}, "own_bonds_Å": {"C1–C2": 1.37, "C2–C4": 1.5, "C4–C7": 1.53, "C7–O9": 1.46, "C7–C10": 1.51, "C10–C12": 1.42, "H3–O13": 1.22}, "bader_charge_e": -3.53, "bader_charges_e": {"C1": -0.81, "C2": -0.45, "C4": 0.07, "C7": 0.44, "O9": -1.08, "C10": -0.18, "C12": -0.91, "O13": -1.14}, "work_function_eV": {"clean": 5.02, "with_it": 4.37}, "d_band_centre_of_the_bonded_atoms_when_clean_eV": 0.0, "largest_move_of_a_slab_atom_Å": 0.19, "wavenumbers_cm-1": "1405i 163 212 248 273 308 322 338 358 386 401 423 476 481 499 549 590 678 710 770 816 879 936 985 1028 1048 1151 1177 1230 1255 1293 1318 1389 1418 1472 2877 2939 2982 2997", "structure_Å": "C1 0.00 0.00 1.47; C2 -0.97 -0.78 2.04; H3 -0.21 -2.07 2.01; C4 -1.85 -0.50 3.23; H5 -1.39 0.29 3.85; H6 -1.96 -1.40 3.86; C7 -3.24 -0.06 2.78; H8 -3.76 0.45 3.62; O9 -3.11 0.95 1.74; C10 -4.11 -1.16 2.23; H11 -4.28 -2.01 2.91; C12 -5.10 -0.80 1.28; O13 0.57 -2.79 1.41; W(s) -0.83 -1.78 0.05; W(s) -1.71 0.77 0.18; W(s) 1.09 0.81 0.04; W(s) -4.45 0.88 0.08; W(s) -3.52 -1.87 0.08; W(s) -6.32 -1.86 0.01; W(s) 0.14 -4.38 0.06; W(s) 1.99 -1.85 0.07"}}, "run_times": ["a search for a fragment's poses with the learned potential PET-MAD (76 atoms): 468 s on 16 vCPUs (Intel Xeon).", "a search for a step's saddles with the learned potential PET-MAD (77 atoms): 1,484 s on 16 vCPUs (Intel Xeon).", "rev-vdW-DF2 search for a saddle and its ends in our DFT code, with the learned potential PET-MAD choosing the steps, 2 runs (77 atoms): 1,293 to 2,142 s each on 16 vCPUs (AMD EPYC, Intel Xeon).", "rev-vdW-DF2 relaxation of a slab in our DFT code (64 atoms): 78 s on 16 vCPUs (Intel Xeon).", "rev-vdW-DF2 single point on a slab in our DFT code, with a search for lower electronic states, 3 runs (64 to 77 atoms): 122 to 368 s each on 16 vCPUs (AMD EPYC, Intel Xeon).", "r²SCAN+rVV10 single point on a slab in our DFT code, with a search for lower electronic states, 2 runs (64 to 77 atoms): 151 to 189 s each on 16 vCPUs (AMD EPYC).", "optB88-vdW single point on a slab in our DFT code, with a search for lower electronic states, 2 runs (64 to 77 atoms): 45 to 82 s each on 16 vCPUs (AMD EPYC, Intel Xeon).", "RPBE single point on a slab in our DFT code, with a search for lower electronic states, 2 runs (64 to 77 atoms): 29 to 45 s each on 16 vCPUs (AMD EPYC).", "searches for saddles and their ends with a learned potential, and not DFT (77 atoms): 19 s on one shared H100.", "rev-vdW-DF2 force constants of an adsorbate by finite differences in our DFT code, 3 runs (77 atoms): 806 to 1,304 s each on 16 vCPUs (AMD EPYC)."]}